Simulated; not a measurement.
{"formula": "Ca6SnO8", "space_group": "Fm-3m", "property": "core-level shift in X-ray photoemission", "of": {"line": "Sn 3d", "reference": "white tin, in space group 141"}, "method": {"name": "r²SCAN without spin–orbit coupling, with a core electron taken out of one atom in a supercell of 60 atoms, and the valence electrons relaxed (ΔSCF). Our own script subtracts the reference crystal's result", "program": "VASP 6.6.1, with our DFT code and pydefect 0.10.1 for a charged supercell's images", "known_error": "In our tests on 16 lines of oxides with a gap, 11 shifts were 0.4 to 1.5 eV above the measured ones, by 1.1 on average, and the others, which were Ti's and those of the narrow-gap Bi₂O₂Se, were up to 0.8 below them."}, "notes": ["The hole leaves the supercell charged. The screening part includes a correction of +0.64 eV for its periodic images, with the electrons' permittivity of 3.3 that our DFT code gives in r²SCAN.", "Counted from the valence band's top, as the known error's measurements of such crystals are too, a shift tells as much of that top as of the atom's charge. Counted from the Fermi level, as most spectra are, the line would lie higher by up to that top's real distance from the conduction band. The top is r²SCAN's, whose error differs between kinds of state, so a small shift between two crystals with unlike tops may be the functional's.", "A positive shift is a higher binding energy than the reference's. The initial-state part is from the level's depth in the ground state, and the screening part is positive where the hole is screened less well than in the reference. Satellites, vibrations and surfaces are left out.", "The level's depth is from the crystal's own cell, and the screening part from two runs of the supercell with the same settings, with the hole and without. There the hole's atom is a species of its own, and the others may have softer PAW files.", "The reference was calculated at its measured structure.", "The remaining notes are on the crystal's structure and ground state.", "The gap in r²SCAN is typically 20 to 30% too narrow, by our tests."], "values": {"binding_energy_from_the_valence_band_top_eV": 483.84, "binding_energy_shift_eV": -1.06, "initial_state_part_eV": -2.96, "screening_part_eV": 1.9, "counted_from": "the valence band's top", "reference_counted_from": "the Fermi level"}, "structure": {"cell": {"a": 9.521}, "sites": [["Ca", "24d", 0, 0.25, 0.25], ["Sn", "4a", 0, 0, 0], ["O", "8c", 0.25, 0.25, 0.25], ["O", "24e", 0.2208, 0, 0]], "relaxed_in": "r²SCAN", "starting_structure": "a calculated one, made by putting other elements into a structure from the Materials Project or the Crystallography Open Database and relaxing it with the learned potential PET-OMat"}, "ground_state": {"method": "r²SCAN", "program": "our DFT code", "energy_above_hull_meV_per_atom": 14, "magnetic_order": "none"}, "run_times": {"this_property": ["Our DFT code, r²SCAN DFPT permittivity and Born charges with their ground state (15 atoms, 4×4×4 k-mesh, 4×4×4 k-mesh for the density and further k-points of its own for the field's response): 6 s on 16 vCPUs (AMD EPYC).", "pydefect, image-charge correction: 2 s on 4 vCPUs (Intel Xeon).", "Its runs, timed or not, include those on its reference."]}}